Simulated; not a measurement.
{"material": "amorphous SrO on Ga₂AsSb", "family": "amorphous insulators on silicon, germanium and other cubic channels", "design": {"channel": "Ga2AsSb", "host": "Sr", "guest": null, "share": 0.4, "nitrogen": 0}, "what": "one periodic stack of amorphous SrO and Ga₂AsSb(001), with two interfaces", "formula": "Ga48Sr69As20O81Sb20", "method": "A stack is periodic, with two abrupt interfaces on Ga₂AsSb(001), and has no native oxide, interlayer, hydrogen or fixed charge. Both of the channel's faces end in Ga. The insulator has just enough extra anions to take the electrons of the faces' cut bonds. The channel is an unstrained, ordered cell of eight atoms, and not a random alloy. The insulator was melted and quenched between the faces by the learned potential PET-MAD, with every mass set to 25 u, under restraints that keep the channel whole, its back bonds free of anions, the anions apart and the film unpolarised. Then r²SCAN relaxed it for up to about eight steps at one k-point, with the channel's inner planes held, and lined up the two sides by the potentials at their atoms. The insulator's edges are medians over 6 cells of the glass alone, which PET-MAD quenched and r²SCAN relaxed. They are from PBE0 with 1/ε∞ of exact exchange, in one snapshot of PET-MAD's zero-point and 300 K vibrations. The channel's edges are HSE06's at r²SCAN's lattice, with the valence edge raised as spin–orbit coupling raises r²SCAN's. The code is our DFT code, but for the channel's lattice and spin–orbit shift and the glass's ε∞, which are VASP's.", "check_against_measurements": {"summary": "This method failed its check, against internal photoemission from one group on 12 channels and photoemission from seven groups on silicon. Between channels, a change in the insulator's conduction edge over the channel's valence edge was 0.68 eV off (root mean square), where 0.5 was allowed and predicting no change gives 0.70. A change of insulator was 0.69 eV off for electrons, against 0.64, and 0.87 for holes, against 0.92. Without silica, both were about twice as far off as predicting no change. Against internal photoemission, the conduction edges of insulators other than silica lay 0.5 eV too low on silicon, on average, and 0.5 eV too high on germanium. Barriers for holes were 0.7 eV too high on average, and Al₂O₃'s and HfO₂'s on silicon 0.9 to 2.3 eV too high. Nine of the alloy channels weren't compared, SiGe among them. The channel's gap, which the barrier for electrons subtracts, is unchecked, as are the density, the permittivity and the bonds.", "properties": {}}, "caveats": ["The potential feels no long-range field, and it sets where the ions near the interface end up, and so the interface's dipole. Melting eight pairs again in r²SCAN moved their mean barriers by up to 0.7 eV, and the standard errors leave that out.", "A stack has a gap if r²SCAN gives it over 0.3 eV at its one k-point. The others are averaged in, and the mean is unsound if they are the majority.", "By our own rule, a cell is partly crystallised if its cations' strongest Bragg peak is over half a perfect crystal's. Glassy ones have 0.15 to 0.4 of it, and some lie between.", "The hybrid's gaps of these glasses can miss those of real films by about 2 eV either way. Silica's is 9.9 eV against a measured 8.9 (Afanas'ev and Stesmans, 2000)."], "this_stack": {"electron_barrier_ev": 1.26, "hole_barrier_ev": 2.46, "r2scan_gap_at_one_k_point_ev": 1.238}, "mean_of_all_stacks": {"electron_barrier_ev": 1.545, "hole_barrier_ev": 2.175, "percent_with_a_gap": 100.0}, "partly_crystallised": false, "strongest_bragg_peak_of_the_cations": 0.232, "mean_atom_of_the_channel_faces": {"bonds_to_insulator_anions": 1.938, "bonds_to_insulator_cations": 0.0, "bonds_along_the_face": 0.0, "share_with_under_four_bonds": 0.062}, "largest_force_left_ev_angstrom": 0.037, "quench_ps": 13.8, "structure_from_learned_potential": {"lattice_angstrom": [[11.814, 0.0, 0.0], [0.0, 11.814, 0.0], [0.0, 0.0, 38.116]], "sites_fractional": [["Ga", 0.0456, 0.0196, 0.3874], ["Ga", 0.2098, 0.256, 0.3944], ["Ga", 0.9779, 0.4764, 0.3952], ["Ga", 0.2825, 0.805, 0.3883], ["Ga", 0.4952, 0.9877, 0.382], ["Ga", 0.7863, 0.3055, 0.3762], ["Ga", 0.5388, 0.5358, 0.3983], ["Ga", 0.7272, 0.7494, 0.3879], ["As", 0.1145, 0.3802, 0.3515], ["Sb", 0.3669, 0.1397, 0.3507], ["As", 0.1399, 0.8874, 0.3469], ["Sb", 0.3818, 0.6294, 0.3543], ["As", 0.6219, 0.3916, 0.3503], ["Sb", 0.8774, 0.1222, 0.3508], ["As", 0.6224, 0.8721, 0.3458], ["Sb", 0.8806, 0.6308, 0.3529], ["Ga", 0.0096, 0.2503, 0.3107], ["Ga", 0.2481, 0.0109, 0.3087], ["Ga", 0.0138, 0.753, 0.3115], ["Ga", 0.2428, 0.5035, 0.3128], ["Ga", 0.5103, 0.2521, 0.311], ["Ga", 0.74, 0.0013, 0.3099], ["Ga", 0.5073, 0.7457, 0.3096], ["Ga", 0.7478, 0.5098, 0.3107], ["As", 0.125, 0.125, 0.2712], ["Sb", 0.375, 0.375, 0.2712], ["As", 0.125, 0.625, 0.2712], ["Sb", 0.375, 0.875, 0.2712], ["As", 0.625, 0.125, 0.2712], ["Sb", 0.875, 0.375, 0.2712], ["As", 0.625, 0.625, 0.2712], ["Sb", 0.875, 0.875, 0.2712], ["Ga", 0.0087, 0.0, 0.2324], ["Ga", 0.2413, 0.25, 0.2324], ["Ga", 0.0087, 0.5, 0.2324], ["Ga", 0.2413, 0.75, 0.2324], ["Ga", 0.5087, 0.0, 0.2324], ["Ga", 0.7413, 0.25, 0.2324], ["Ga", 0.5087, 0.5, 0.2324], ["Ga", 0.7413, 0.75, 0.2324], ["As", 0.125, 0.375, 0.1937], ["Sb", 0.375, 0.125, 0.1937], ["As", 0.125, 0.875, 0.1937], ["Sb", 0.375, 0.625, 0.1937], ["As", 0.625, 0.375, 0.1937], ["Sb", 0.875, 0.125, 0.1937], ["As", 0.625, 0.875, 0.1937], ["Sb", 0.875, 0.625, 0.1937], ["Ga", 0.0087, 0.25, 0.155], ["Ga", 0.2413, 0.0, 0.155], ["Ga", 0.0087, 0.75, 0.155], ["Ga", 0.2413, 0.5, 0.155], ["Ga", 0.5087, 0.25, 0.155], ["Ga", 0.7413, 0.0, 0.155], ["Ga", 0.5087, 0.75, 0.155], ["Ga", 0.7413, 0.5, 0.155], ["As", 0.125, 0.125, 0.1162], ["Sb", 0.375, 0.375, 0.1162], ["As", 0.125, 0.625, 0.1162], ["Sb", 0.375, 0.875, 0.1162], ["As", 0.625, 0.125, 0.1162], ["Sb", 0.875, 0.375, 0.1162], ["As", 0.625, 0.625, 0.1162], ["Sb", 0.875, 0.875, 0.1162], ["Ga", 0.0091, 0.9996, 0.0773], ["Ga", 0.2475, 0.2461, 0.0763], ["Ga", 0.0094, 0.5006, 0.0773], ["Ga", 0.2474, 0.7444, 0.0762], ["Ga", 0.5055, 0.0009, 0.0771], ["Ga", 0.7434, 0.2498, 0.0769], ["Ga", 0.5104, 0.4973, 0.0755], ["Ga", 0.7419, 0.7506, 0.0776], ["As", 0.1316, 0.3778, 0.0397], ["Sb", 0.3826, 0.1251, 0.0338], ["As", 0.1299, 0.875, 0.0391], ["Sb", 0.3798, 0.6208, 0.0335], ["As", 0.631, 0.3721, 0.0365], ["Sb", 0.8794, 0.1275, 0.0378], ["As", 0.6211, 0.8733, 0.04], ["Sb", 0.8791, 0.6303, 0.038], ["Ga", 0.0306, 0.2466, 0.0014], ["Ga", 0.2248, 0.0129, 0.9984], ["Ga", 0.0314, 0.7399, 0.9991], ["Ga", 0.229, 0.5024, 0.9956], ["Ga", 0.5415, 0.2307, 0.9943], ["Ga", 0.7239, 0.0115, 0.0037], ["Ga", 0.5324, 0.7407, 0.9959], ["Ga", 0.7342, 0.5163, 0.9996], ["O", 0.1279, 0.6306, 0.6753], ["Sr", 0.3091, 0.0788, 0.737], ["Sr", 0.0164, 0.4901, 0.9435], ["Sr", 0.1915, 0.9354, 0.5511], ["O", 0.2695, 0.3263, 0.4327], ["O", 0.039, 0.8079, 0.5823], ["O", 0.9926, 0.7965, 0.956], ["O", 0.534, 0.0946, 0.5598], ["Sr", 0.1528, 0.2044, 0.6638], ["Sr", 0.1868, 0.3963, 0.5037], ["Sr", 0.6542, 0.6288, 0.7532], ["Sr", 0.6605, 0.473, 0.6693], ["O", 0.2013, 0.7403, 0.4235], ["Sr", 0.2711, 0.4727, 0.6613], ["O", 0.7266, 0.3758, 0.8855], ["Sr", 0.6346, 0.0512, 0.7846], ["O", 0.7384, 0.7874, 0.8957], ["Sr", 0.9753, 0.0403, 0.7099], ["O", 0.4914, 0.2978, 0.9549], ["O", 0.5206, 0.2112, 0.4813], ["O", 0.837, 0.0908, 0.9081], ["Sr", 0.6747, 0.735, 0.4734], ["Sr", 0.9497, 0.6948, 0.7746], ["Sr", 0.2869, 0.967, 0.8914], ["Sr", 0.9117, 0.9235, 0.8718], ["Sr", 0.6996, 0.8136, 0.8278], ["O", 0.9859, 0.9583, 0.4262], ["O", 0.531, 0.0611, 0.656], ["O", 0.3675, 0.3754, 0.5376], ["Sr", 0.458, 0.253, 0.6761], ["Sr", 0.5974, 0.4568, 0.8327], ["Sr", 0.1989, 0.2511, 0.5821], ["O", 0.2358, 0.9568, 0.954], ["Sr", 0.38, 0.1673, 0.523], ["Sr", 0.8702, 0.29, 0.6497], ["Sr", 0.4282, 0.7728, 0.7979], ["Sr", 0.0206, 0.443, 0.8273], ["O", 0.1444, 0.1984, 0.5219], ["Sr", 0.8237, 0.7014, 0.6688], ["Sr", 0.174, 0.8988, 0.7937], ["Sr", 0.7857, 0.2134, 0.8501], ["O", 0.9957, 0.2877, 0.7053], ["O", 0.785, 0.821, 0.4257], ["Sr", 0.6658, 0.9821, 0.92], ["O", 0.6298, 0.6239, 0.9816], ["O", 0.006, 0.4536, 0.5355], ["Sr", 0.1188, 0.7265, 0.8635], ["Sr", 0.0448, 0.6792, 0.5274], ["O", 0.487, 0.8045, 0.955], ["Sr", 0.4972, 0.8904, 0.5441], ["Sr", 0.2845, 0.5013, 0.8873], ["Sr", 0.2876, 0.7937, 0.4783], ["O", 0.0272, 0.5452, 0.8832], ["Sr", 0.9463, 0.046, 0.7923], ["Sr", 0.7947, 0.2687, 0.9403], ["O", 0.8911, 0.1081, 0.4896], ["Sr", 0.2441, 0.5409, 0.4332], ["O", 0.4973, 0.4588, 0.4373], ["O", 0.4853, 0.5308, 0.882], ["O", 0.8571, 0.0782, 0.6582], ["O", 0.6816, 0.9428, 0.4929], ["Sr", 0.7891, 0.0199, 0.4362], ["O", 0.6281, 0.6993, 0.6774], ["O", 0.1766, 0.0199, 0.6879], ["Sr", 0.733, 0.4688, 0.5778], ["O", 0.0796, 0.8661, 0.4989], ["O", 0.7968, 0.4883, 0.9561], ["Sr", 0.198, 0.8146, 0.7063], ["O", 0.2752, 0.1628, 0.8921], ["O", 0.6481, 0.1248, 0.9779], ["O", 0.3943, 0.8962, 0.4093], ["O", 0.8523, 0.5175, 0.6379], ["O", 0.346, 0.8149, 0.5808], ["O", 0.9523, 0.2544, 0.8114], ["Sr", 0.4667, 0.3793, 0.5972], ["O", 0.5007, 0.8681, 0.8494], ["Sr", 0.0889, 0.0689, 0.4711], ["O", 0.335, 0.8758, 0.7503], ["O", 0.8602, 0.3807, 0.4103], ["O", 0.1295, 0.1325, 0.4085], ["O", 0.2289, 0.7051, 0.8109], ["O", 0.1627, 0.1084, 0.7814], ["Sr", 0.1658, 0.1892, 0.842], ["O", 0.4658, 0.4749, 0.6562], ["O", 0.867, 0.6772, 0.4944], ["O", 0.2925, 0.2904, 0.7167], ["Sr", 0.7922, 0.7364, 0.954], ["O", 0.5813, 0.0671, 0.414], ["O", 0.7333, 0.3685, 0.5212], ["O", 0.1277, 0.6219, 0.9851], ["O", 0.2867, 0.7147, 0.9003], ["O", 0.7857, 0.0063, 0.8292], ["O", 0.174, 0.0603, 0.6017], ["Sr", 0.4997, 0.9732, 0.4635], ["O", 0.6539, 0.2701, 0.8], ["Sr", 0.9993, 0.5068, 0.7056], ["Sr", 0.4942, 0.7304, 0.8948], ["O", 0.2356, 0.4429, 0.951], ["Sr", 0.4837, 0.6733, 0.6331], ["Sr", 0.6866, 0.1496, 0.516], ["Sr", 0.8143, 0.3003, 0.7585], ["Sr", 0.9901, 0.7609, 0.4412], ["Sr", 0.5114, 0.3209, 0.7565], ["O", 0.5133, 0.115, 0.737], ["Sr", 0.506, 0.8661, 0.7082], ["Sr", 0.8783, 0.4758, 0.4828], ["O", 0.1262, 0.1304, 0.9865], ["Sr", 0.8301, 0.6077, 0.8695], ["O", 0.0355, 0.5262, 0.4367], ["O", 0.3164, 0.2772, 0.6329], ["O", 0.6631, 0.3238, 0.7116], ["Sr", 0.6647, 0.1116, 0.6069], ["O", 0.6375, 0.6452, 0.4117], ["Sr", 0.9425, 0.2345, 0.5388], ["O", 0.238, 0.5498, 0.6011], ["O", 0.8125, 0.099, 0.748], ["O", 0.6704, 0.3179, 0.6198], ["Sr", 0.4749, 0.2593, 0.4233], ["O", 0.023, 0.8768, 0.751], ["Sr", 0.3494, 0.9877, 0.632], ["Sr", 0.5385, 0.4101, 0.4992], ["Sr", 0.3674, 0.6108, 0.548], ["O", 0.8405, 0.6161, 0.7234], ["O", 0.4815, 0.7493, 0.499], ["O", 0.0628, 0.5019, 0.7663], ["O", 0.0308, 0.3017, 0.613], ["O", 0.7338, 0.6006, 0.8133], ["Sr", 0.9774, 0.0081, 0.9546], ["Sr", 0.0326, 0.4976, 0.5994], ["O", 0.9816, 0.2952, 0.9591], ["O", 0.6072, 0.8246, 0.7672], ["Sr", 0.8732, 0.9272, 0.5207], ["O", 0.7837, 0.9304, 0.9676], ["Sr", 0.2695, 0.5296, 0.7856], ["O", 0.3436, 0.9749, 0.5066], ["Sr", 0.6833, 0.1176, 0.6982], ["Sr", 0.1942, 0.7372, 0.6209], ["Sr", 0.2882, 0.2382, 0.9472], ["O", 0.5511, 0.5569, 0.5787], ["Sr", 0.9754, 0.0016, 0.6096], ["O", 0.2111, 0.393, 0.8291], ["Sr", 0.1246, 0.2957, 0.7564], ["Sr", 0.2747, 0.7596, 0.9588], ["O", 0.4824, 0.5215, 0.7787], ["O", 0.3561, 0.809, 0.6642], ["Sr", 0.5897, 0.4549, 0.9286], ["O", 0.2271, 0.6016, 0.4977], ["O", 0.1142, 0.9547, 0.8559], ["O", 0.8398, 0.0716, 0.5677], ["O", 0.9285, 0.7549, 0.8355]]}, "structure_after_r2scan": {"lattice_angstrom": [[11.814, 0.0, 0.0], [0.0, 11.814, 0.0], [0.0, 0.0, 38.116]], "sites_fractional": [["Ga", 0.0375, 0.0135, 0.3876], ["Ga", 0.2025, 0.2476, 0.3939], ["Ga", 0.9631, 0.4717, 0.3955], ["Ga", 0.2754, 0.7959, 0.3896], ["Ga", 0.4871, 0.982, 0.3822], ["Ga", 0.7767, 0.2973, 0.3759], ["Ga", 0.5346, 0.5248, 0.3981], ["Ga", 0.7188, 0.745, 0.3888], ["As", 0.107, 0.377, 0.3521], ["Sb", 0.3618, 0.1356, 0.3501], ["As", 0.1361, 0.8829, 0.3474], ["Sb", 0.3771, 0.624, 0.3552], ["As", 0.618, 0.3884, 0.3488], ["Sb", 0.8736, 0.1188, 0.3501], ["As", 0.6176, 0.8694, 0.3461], ["Sb", 0.8747, 0.6301, 0.3531], ["Ga", 0.0069, 0.2485, 0.3105], ["Ga", 0.2437, 0.0062, 0.3087], ["Ga", 0.0118, 0.7506, 0.3117], ["Ga", 0.2393, 0.5004, 0.3135], ["Ga", 0.5068, 0.2485, 0.3108], ["Ga", 0.7362, 0.9977, 0.31], ["Ga", 0.5031, 0.7412, 0.3102], ["Ga", 0.746, 0.5081, 0.3105], ["As", 0.125, 0.125, 0.2712], ["Sb", 0.375, 0.375, 0.2712], ["As", 0.125, 0.625, 0.2712], ["Sb", 0.375, 0.875, 0.2712], ["As", 0.625, 0.125, 0.2712], ["Sb", 0.875, 0.375, 0.2712], ["As", 0.625, 0.625, 0.2712], ["Sb", 0.875, 0.875, 0.2712], ["Ga", 0.0087, 0.0, 0.2324], ["Ga", 0.2413, 0.25, 0.2324], ["Ga", 0.0087, 0.5, 0.2324], ["Ga", 0.2413, 0.75, 0.2324], ["Ga", 0.5087, 0.0, 0.2324], ["Ga", 0.7413, 0.25, 0.2324], ["Ga", 0.5087, 0.5, 0.2324], ["Ga", 0.7413, 0.75, 0.2324], ["As", 0.125, 0.375, 0.1937], ["Sb", 0.375, 0.125, 0.1937], ["As", 0.125, 0.875, 0.1937], ["Sb", 0.375, 0.625, 0.1937], ["As", 0.625, 0.375, 0.1937], ["Sb", 0.875, 0.125, 0.1937], ["As", 0.625, 0.875, 0.1937], ["Sb", 0.875, 0.625, 0.1937], ["Ga", 0.0087, 0.25, 0.155], ["Ga", 0.2413, 0.0, 0.155], ["Ga", 0.0087, 0.75, 0.155], ["Ga", 0.2413, 0.5, 0.155], ["Ga", 0.5087, 0.25, 0.155], ["Ga", 0.7413, 0.0, 0.155], ["Ga", 0.5087, 0.75, 0.155], ["Ga", 0.7413, 0.5, 0.155], ["As", 0.125, 0.125, 0.1162], ["Sb", 0.375, 0.375, 0.1162], ["As", 0.125, 0.625, 0.1162], ["Sb", 0.375, 0.875, 0.1162], ["As", 0.625, 0.125, 0.1162], ["Sb", 0.875, 0.375, 0.1162], ["As", 0.625, 0.625, 0.1162], ["Sb", 0.875, 0.875, 0.1162], ["Ga", 0.0109, 0.9972, 0.0774], ["Ga", 0.2465, 0.2468, 0.0762], ["Ga", 0.0104, 0.4995, 0.0771], ["Ga", 0.2467, 0.7435, 0.0757], ["Ga", 0.5057, 0.0006, 0.0776], ["Ga", 0.7427, 0.2497, 0.0772], ["Ga", 0.511, 0.4957, 0.0755], ["Ga", 0.743, 0.7491, 0.0779], ["As", 0.1286, 0.375, 0.0387], ["Sb", 0.3801, 0.1229, 0.0347], ["As", 0.1278, 0.8712, 0.0378], ["Sb", 0.3778, 0.6163, 0.0335], ["As", 0.6281, 0.3681, 0.0363], ["Sb", 0.8791, 0.125, 0.039], ["As", 0.6201, 0.8699, 0.0414], ["Sb", 0.8789, 0.6278, 0.0375], ["Ga", 0.0278, 0.2393, 0.0007], ["Ga", 0.2246, 0.0119, 0.9983], ["Ga", 0.0285, 0.7361, 0.9966], ["Ga", 0.226, 0.4985, 0.9943], ["Ga", 0.5366, 0.2237, 0.9947], ["Ga", 0.7259, 0.0058, 0.0057], ["Ga", 0.5325, 0.7375, 0.9974], ["Ga", 0.7319, 0.5113, 1.0], ["O", 0.0788, 0.6018, 0.6694], ["Sr", 0.2737, 0.0418, 0.7402], ["Sr", 0.0093, 0.4752, 0.9449], ["Sr", 0.1623, 0.9268, 0.5522], ["O", 0.2652, 0.3212, 0.4309], ["O", 0.0125, 0.7884, 0.5825], ["O", 0.9882, 0.7946, 0.9537], ["O", 0.5102, 0.0823, 0.5608], ["Sr", 0.127, 0.179, 0.6704], ["Sr", 0.165, 0.3894, 0.511], ["Sr", 0.6167, 0.6029, 0.7536], ["Sr", 0.627, 0.441, 0.6717], ["O", 0.1923, 0.7322, 0.4245], ["Sr", 0.2301, 0.4426, 0.6567], ["O", 0.7141, 0.371, 0.8849], ["Sr", 0.602, 0.0247, 0.7886], ["O", 0.7192, 0.767, 0.8965], ["Sr", 0.9397, 0.0104, 0.7114], ["O", 0.4921, 0.2823, 0.9533], ["O", 0.496, 0.1929, 0.4824], ["O", 0.8167, 0.0819, 0.9088], ["Sr", 0.6485, 0.7253, 0.4738], ["Sr", 0.9031, 0.659, 0.7768], ["Sr", 0.2832, 0.9466, 0.8894], ["Sr", 0.884, 0.905, 0.8745], ["Sr", 0.6767, 0.7924, 0.8291], ["O", 0.9738, 0.9496, 0.4254], ["O", 0.4981, 0.0362, 0.6576], ["O", 0.3534, 0.3669, 0.5381], ["Sr", 0.4235, 0.2279, 0.679], ["Sr", 0.5781, 0.4385, 0.8338], ["Sr", 0.1535, 0.2335, 0.5878], ["O", 0.2514, 0.9609, 0.954], ["Sr", 0.3536, 0.1579, 0.5254], ["Sr", 0.846, 0.266, 0.6533], ["Sr", 0.3985, 0.7521, 0.8031], ["Sr", 0.0021, 0.4185, 0.8284], ["O", 0.121, 0.185, 0.5248], ["Sr", 0.7893, 0.6692, 0.6731], ["Sr", 0.129, 0.855, 0.7963], ["Sr", 0.7602, 0.1949, 0.8512], ["O", 0.9545, 0.2532, 0.7113], ["O", 0.7714, 0.8124, 0.4281], ["Sr", 0.6437, 0.9768, 0.9264], ["O", 0.6268, 0.6193, 0.9824], ["O", 0.9803, 0.4402, 0.5393], ["Sr", 0.0951, 0.7147, 0.8706], ["Sr", 0.0208, 0.664, 0.5291], ["O", 0.4933, 0.8076, 0.9566], ["Sr", 0.4703, 0.8792, 0.5453], ["Sr", 0.2756, 0.5129, 0.8895], ["Sr", 0.2686, 0.7782, 0.4813], ["O", 0.015, 0.5259, 0.8843], ["Sr", 0.9139, 0.0204, 0.7934], ["Sr", 0.7818, 0.2612, 0.9405], ["O", 0.8714, 0.0883, 0.489], ["Sr", 0.2214, 0.5297, 0.435], ["O", 0.5062, 0.4458, 0.4378], ["O", 0.4747, 0.5264, 0.8835], ["O", 0.8237, 0.0547, 0.659], ["O", 0.6522, 0.9296, 0.4942], ["Sr", 0.7743, 0.0111, 0.4355], ["O", 0.592, 0.6704, 0.6841], ["O", 0.1413, 0.986, 0.6903], ["Sr", 0.7082, 0.4473, 0.5809], ["O", 0.056, 0.8526, 0.4996], ["O", 0.7897, 0.4798, 0.9561], ["Sr", 0.1568, 0.7838, 0.7073], ["O", 0.2673, 0.1434, 0.8892], ["O", 0.645, 0.1171, 0.9802], ["O", 0.3865, 0.8905, 0.4092], ["O", 0.8129, 0.4968, 0.6386], ["O", 0.3151, 0.8147, 0.5823], ["O", 0.9234, 0.2302, 0.8117], ["Sr", 0.4411, 0.3544, 0.599], ["O", 0.4781, 0.8579, 0.8513], ["Sr", 0.0735, 0.0535, 0.4719], ["O", 0.2929, 0.8357, 0.7536], ["O", 0.8484, 0.3734, 0.41], ["O", 0.1237, 0.1241, 0.4093], ["O", 0.2122, 0.6696, 0.8208], ["O", 0.1243, 0.0674, 0.7829], ["Sr", 0.1384, 0.1533, 0.843], ["O", 0.43, 0.4443, 0.659], ["O", 0.8418, 0.6673, 0.4959], ["O", 0.255, 0.2484, 0.718], ["Sr", 0.786, 0.7302, 0.9546], ["O", 0.5716, 0.0618, 0.4145], ["O", 0.7162, 0.3475, 0.5218], ["O", 0.1262, 0.6188, 0.983], ["O", 0.2801, 0.714, 0.904], ["O", 0.7592, 0.9852, 0.8317], ["O", 0.1297, 0.0435, 0.6047], ["Sr", 0.4762, 0.978, 0.464], ["O", 0.6255, 0.2461, 0.8024], ["Sr", 0.9715, 0.4726, 0.7074], ["Sr", 0.4927, 0.7248, 0.8978], ["O", 0.232, 0.4331, 0.9505], ["Sr", 0.4524, 0.642, 0.6381], ["Sr", 0.6604, 0.1301, 0.5182], ["Sr", 0.7849, 0.2712, 0.7584], ["Sr", 0.9746, 0.7524, 0.4424], ["Sr", 0.4793, 0.2887, 0.7604], ["O", 0.4787, 0.0812, 0.7409], ["Sr", 0.4681, 0.8358, 0.712], ["Sr", 0.8563, 0.468, 0.4842], ["O", 0.124, 0.1254, 0.9851], ["Sr", 0.8121, 0.5841, 0.8713], ["O", 0.0157, 0.5215, 0.4377], ["O", 0.2905, 0.2454, 0.6328], ["O", 0.6252, 0.2893, 0.7132], ["Sr", 0.6368, 0.0918, 0.6097], ["O", 0.6258, 0.6408, 0.4107], ["Sr", 0.9118, 0.2184, 0.535], ["O", 0.2214, 0.5381, 0.6011], ["O", 0.7769, 0.0671, 0.7502], ["O", 0.6435, 0.2945, 0.6217], ["Sr", 0.4649, 0.2521, 0.4236], ["O", 0.9853, 0.8374, 0.7504], ["Sr", 0.3162, 0.966, 0.6344], ["Sr", 0.5232, 0.3933, 0.4997], ["Sr", 0.3537, 0.5934, 0.5497], ["O", 0.803, 0.5682, 0.725], ["O", 0.4575, 0.7242, 0.5041], ["O", 0.0351, 0.4871, 0.7674], ["O", 0.0293, 0.319, 0.6306], ["O", 0.7147, 0.5846, 0.8137], ["Sr", 0.968, 0.0091, 0.9534], ["Sr", 0.0006, 0.5022, 0.6078], ["O", 0.9716, 0.2792, 0.9583], ["O", 0.5734, 0.7987, 0.7703], ["Sr", 0.8488, 0.9088, 0.5199], ["O", 0.7804, 0.9244, 0.9687], ["Sr", 0.2441, 0.5068, 0.7859], ["O", 0.319, 0.9638, 0.5075], ["Sr", 0.6466, 0.0855, 0.701], ["Sr", 0.1713, 0.7226, 0.6205], ["Sr", 0.2861, 0.222, 0.9438], ["O", 0.5279, 0.5366, 0.5847], ["Sr", 0.9403, 0.9705, 0.6108], ["O", 0.1808, 0.3456, 0.8187], ["Sr", 0.0954, 0.2646, 0.7618], ["Sr", 0.2768, 0.7641, 0.9622], ["O", 0.4567, 0.4924, 0.7808], ["O", 0.3212, 0.7822, 0.6666], ["Sr", 0.5809, 0.4484, 0.9297], ["O", 0.2026, 0.5889, 0.4998], ["O", 0.0927, 0.9338, 0.8589], ["O", 0.8166, 0.0575, 0.5677], ["O", 0.9119, 0.7381, 0.8372]]}, "definitions": "The barrier for holes is the channel's valence edge less the insulator's, and that for electrons is the insulator's conduction edge less the channel's. By our own rule, the glass's valence edge passes over one filled level for every 20 anions, which in oxides usually puts it 0.2 to 0.7 eV under the highest, and with nitrogen can put it further. Its conduction edge passes over up to as many empty levels that are spread over fewer than ten atoms.", "run_times": ["r²SCAN and HSE06 on the channel's crystal in our DFT code (8 atoms): 91 s on 16 vCPUs (AMD EPYC).", "melt, quench and vibrations of the glass with PET-MAD, 6 runs (100 atoms): 852 to 1,405 s each on 4 vCPUs (AMD EPYC, Intel Xeon).", "r²SCAN relaxation of the glass in our DFT code, 6 runs (100 atoms): 129 to 1,080 s each on 16 vCPUs (AMD EPYC, Intel Xeon).", "levels of the glass in our DFT code, once with HSE06 and twice with dielectric-dependent PBE0, 6 runs (100 atoms): 289 to 394 s each on 16 vCPUs (AMD EPYC, Intel Xeon).", "melt and quench of the insulator on the channel with PET-MAD, 10 runs (238 atoms): 481 to 1,555 s each on 16 vCPUs (AMD EPYC, Intel Xeon).", "r²SCAN relaxation of the stack in our DFT code, 10 runs (238 atoms): 378 to 1,192 s each on 16 vCPUs (AMD EPYC, Intel Xeon)."]}